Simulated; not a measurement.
{"formula": "Cs4GaCl5", "space_group": "I4", "property": "band gap", "method": {"name": "HSE06, without phonons or spin–orbit coupling, but for the values that name the coupling", "program": "dft"}, "notes": ["HSE06's band edges were sought on its k-mesh, at points where the ground state's bands lie at or near their edges, and where its own levels pointed to a narrower gap. So a place that symmetry doesn't fix is usually taken from those bands, and is only rough.", "Coordinates of k are in the reciprocal axes of the conventional cell."], "values": {"band_gap_eV": 4.8, "gap_type": "indirect", "valence_top_at": "zone-boundary point k = (0.5, 0.5, 0.5)", "conduction_bottom_at": "near k = (0.04, 0, 0.49)", "least_direct_gap_eV": 4.84, "least_direct_gap_at": "near k = (0.25, 0, 0.5)", "band_gap_with_spin_orbit_eV": 4.79}, "structure": {"cell": {"a": 10.51, "c": 6.867}, "sites": [["Cs", "8c", 0.0932, 0.2917, 0], ["Ga", "2a", 0, 0, 0.5329], ["Cl", "2a", 0, 0, 0.1756], ["Cl", "8c", 0.0904, 0.2827, 0.5018]], "relaxed_in": "r²SCAN+rVV10", "starting_structure": "a calculated one from the Alexandria database"}, "ground_state": {"method": "r²SCAN+rVV10", "program": "dft", "energy_above_hull_meV_per_atom": 106, "band_gap_eV": 4.23, "magnetic_order": "none"}, "notes_on_the_results": {"notes": ["The gap with spin–orbit coupling is HSE06's, less the 0.01 eV that the coupling takes from the gap in r²SCAN on this structure."], "on_the_method": {"known_error": "In our tests on ten ionic halides to which it gave 4 to 6 eV, HSE06 was 1.1 to 2.6 eV narrower than the measured band gap."}}, "run_times": {"this_property": ["HSE06 single point with band energies (10 atoms, 3×3×3 k-mesh, bands at 6 k-points): 25 s on 16 vCPUs (Intel Xeon).", "r²SCAN single point, 2 runs (10 atoms): 10 s (32 k-points) and 16 s (96 k-points) on 4 vCPUs (Intel Xeon).", "r²SCAN single point with band energies, 3 runs (10 atoms, 32 k-points): from 14 s (bands at 15 k-points) to 39 s (bands at 37 k-points) on 4 vCPUs (Intel Xeon), summing to 74 s.", "r²SCAN+SOC single point with band energies (10 atoms, 32 k-points, with a search for the band edges over many further k-points): 58 s on 16 vCPUs (Intel Xeon).", "Together these used 29 vCPU-minutes.", "Of these, the runs added for a study of the band edges with spin–orbit coupling (methods run: r²SCAN, r²SCAN+SOC) used 22 vCPU-minutes.", "A calculation may also rest on runs that weren't added for it."]}}